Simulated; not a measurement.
{"formula": "DyCoGa", "space_group": "Pnma", "property": "magnetic ordering temperature, exchange couplings and magnons", "method": {"name": "r²SCAN linear response, with a classical Monte Carlo", "program": "Our DFT code and UppASD 6.0.2"}, "notes": ["The spins are turned slightly, with all the electrons free to relax, and the energy is mapped on E = −Σ J e·e over pairs of unit vectors, so a positive J favours parallel spins.", "The model leaves out anisotropy, which can hold a collinear order against a small gain.", "The Curie–Weiss temperature is much rougher than an ordering temperature, and can have the wrong sign where couplings compete.", "A coupling's neighbours are the number of such pairs that an atom of its first site has, on average.", "The remaining notes are on the crystal's structure and ground state.", "Dy is calculated as trivalent, with its 4f electrons held in the core, so their moment and levels are left out. Its PAW file is pslibrary's, regenerated with an added f projector that was set by agreement with VASP.", "r²SCAN puts the magnetic metals Cr, Fe and Co too low in energy beside many of their compounds, so one that has been made can seem unstable, most of all where that element is among its competing phases.", "r²SCAN can give a metal moments that are too large, or that the real one lacks, and can choose the wrong order."], "caution": "Some of these results are doubtful; see the notes after them.", "structure": {"cell": {"a": 7.194, "b": 4.414, "c": 6.764}, "sites": [["Dy", "4c", 0.023, 0.25, 0.194], ["Co", "4c", 0.3472, 0.25, 0.9305], ["Ga", "4c", 0.1935, 0.25, 0.6064]], "relaxed_in": "r²SCAN", "starting_structure": "a calculated one from the Materials Project"}, "values": {"neel_temperature_without_4f_moments_K": null, "mean_field_temperature_without_4f_moments_K": null, "curie_weiss_temperature_without_4f_moments_K": -347, "model_keeps_the_order": false, "magnon_bandwidth_meV": null, "mean_spins_with_what_they_induce_μB": {"Co": 1.12}, "chief_couplings": [{"pair": "Co–Co", "distance_Å": 3.25, "neighbours": 2, "spins": "parallel", "J_meV": 15.1}, {"pair": "Co–Co", "distance_Å": 4.27, "neighbours": 4, "spins": "opposed", "J_meV": -14.9}, {"pair": "Co–Co", "distance_Å": 4.35, "neighbours": 2, "spins": "opposed", "J_meV": -12.2}, {"pair": "Co–Co", "distance_Å": 4.41, "neighbours": 2, "spins": "parallel", "J_meV": -21.3}, {"pair": "Co–Co", "distance_Å": 5.62, "neighbours": 2, "spins": "opposed", "J_meV": -2.3}, {"pair": "Co–Co", "distance_Å": 7.57, "neighbours": 4, "spins": "opposed", "J_meV": 2.0}]}, "ground_state": {"method": "r²SCAN", "program": "our DFT code", "energy_above_hull_meV_per_atom": 25, "magnetic_order_without_4f_moments": "antiferromagnetic"}, "notes_on_the_results": {"notes": ["In this calculation it is a metal. The 4f spins of Dy are left out, since those electrons are held in the core. So these results are for the other spins alone. In the real crystal the 4f spins couple to those, which can change the order, its temperature and its magnons, most where the other spins' own couplings are weak.", "All of one atom's couplings add up to: Co +91.4 meV. In such a sum each counts as positive where it favours this order. The model fades them out between 12 and 24 Å, and each sum is of the faded ones, though the chief couplings are given whole. Couplings that aren't listed change these sums markedly. In the model, parallel spins lie 91 meV per spin above this order, with the structure held.", "Cooled in UppASD, the model ends in a spiral or canted state, 9.4 meV per spin below this order. That gain is 17.1% of the cooled state's energy. In that state the Co–Co pairs at 4.27 Å that are opposed in this order have a mean cosine of −0.43, and the Co–Co pairs at 4.41 Å that are parallel in this order have a mean cosine of −0.62.", "In a classical Monte Carlo (UppASD) the cooled state orders at 283 K, against 425 K in mean field. Since that state isn't the collinear order that was calculated, neither of its temperatures is given as a value. Couplings from small turns may not hold so far from the calculated order, so they suggest only that turning some spins would lower it. Moments this small change their size as they turn, which the model leaves out, so the temperatures may be wrong by a factor of two or more.", "The response is on a k-mesh of 432 points, with a smearing of 0.1 eV.", "A metal's distant couplings converge slowly. In our test on 142 metals of up to 16 atoms, by the force theorem, a k-mesh 1.5 times as fine, with the couplings faded out by 36 Å, changed the mean-field temperature by a median 1%. It changed those stiffnesses and magnon speeds that we would give as values by a median 3%, and one in ten by over 14%, and it reversed the order's stability against small turns in 9 of the metals.", "The remaining notes are on the crystal's structure and ground state.", "Learned potentials relaxed some other structures of this formula and put them higher, and DFT didn't calculate them, so one may still be lower."]}, "run_times": {"this_property": ["Our DFT code, r²SCAN single point (12 atoms, 72 k-points, spin-polarised, light settings): 16 s on 4 vCPUs (AMD EPYC).", "Our DFT code, r²SCAN single point with exchange couplings (12 atoms, 432 k-points, spin-polarised): 8.7 min on 16 vCPUs (Intel Xeon).", "UppASD, classical Heisenberg Monte Carlo temperature scan with the model's ground state (4 spins and 2,140 couplings per cell, supercells of some thousands of spins): 8.0 min on 4 vCPUs (AMD EPYC).", "Together these used 2.9 vCPU-hours."]}}